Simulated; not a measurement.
{"formula": "Na(H2SO4)3(HSO4)", "space_group": "P1", "property": "electric field gradients and quadrupole couplings", "method": {"name": "r²SCAN+rVV10", "program": "dft", "known_error": "In our tests on 74 crystals, 83 quadrupole couplings of various elements lay typically 10% from the measured ones, and within 25% four times in five, though small ones can be far off."}, "notes": ["The gradients are for atoms at rest. Vzz is the tensor's principal value of largest size. A coupling is the size of eQVzz/h, for the isotope's tabulated quadrupole moment Q (Stone, IAEA, INDC(NDS)-0833, 2021). A site's number counts its element's sites in the structure's order.", "Our tests had no ²H. Where water or a CH₃, NH₃ or NH₄ group turns, a measured coupling is an average, and can be far smaller.", "The remaining notes are on the crystal's structure and ground state.", "The gap in r²SCAN+rVV10 is typically 20 to 30% too narrow, by our tests."], "caution": "Some of these results are doubtful; see the notes after them.", "structure": {"cell": {"a": 5.088, "b": 7.345, "c": 8.357, "alpha": 81.47, "beta": 84.16, "gamma": 78.9}, "sites": [["Na", "1a", -0.0113, 0.0014, -0.0006], ["H", "1a", 0.07, 0.4837, 0.8181], ["H", "1a", 0.3256, 0.5546, 0.3388], ["H", "1a", 0.4074, 0.9518, 0.705], ["H", "1a", 0.566, 0.0607, 0.2837], ["H", "1a", 0.642, 0.4438, 0.6444], ["H", "1a", 0.9058, 0.5136, 0.1788], ["H", "1a", 0.9801, 0.9833, 0.4976], ["S", "1a", 0.1817, 0.2216, 0.3306], ["S", "1a", 0.4306, 0.2815, 0.8229], ["S", "1a", 0.5476, 0.7192, 0.1667], ["S", "1a", 0.7884, 0.7816, 0.6662], ["O", "1a", 0.1043, 0.1412, 0.1995], ["O", "1a", 0.0719, 0.1458, 0.4909], ["O", "1a", 0.1186, 0.4279, 0.3112], ["O", "1a", 0.2238, 0.4407, 0.8883], ["O", "1a", 0.2981, 0.1276, 0.8098], ["O", "1a", 0.3332, 0.755, 0.0622], ["O", "1a", 0.455, 0.6427, 0.3414], ["O", "1a", 0.4946, 0.1783, 0.3313], ["O", "1a", 0.4803, 0.8333, 0.6572], ["O", "1a", 0.513, 0.3565, 0.6457], ["O", "1a", 0.651, 0.2483, 0.9223], ["O", "1a", 0.6784, 0.8725, 0.1844], ["O", "1a", 0.7572, 0.5606, 0.1034], ["O", "1a", 0.8469, 0.5776, 0.6828], ["O", "1a", 0.9107, 0.8518, 0.502], ["O", "1a", 0.87, 0.8656, 0.7927]], "relaxed_in": "r²SCAN+rVV10", "starting_structure": "a guess, made by putting other elements into another crystal's structure, and relaxing or resizing it with learned potentials"}, "values": {"sites": {"Na": {"Vzz_1e21_V_per_m2": -0.34, "asymmetry": 0.34, "Vzz_axis": "at 55° to its shortest bond (to O)", "isotope": "23Na", "quadrupole_coupling_size_MHz": 0.859, "highest_NQR_line_MHz": 0.438}, "H1": {"Vzz_1e21_V_per_m2": 2.84, "asymmetry": 0.15, "isotope": "2H", "quadrupole_coupling_size_MHz": 0.196, "highest_NQR_line_MHz": 0.155}, "H2": {"Vzz_1e21_V_per_m2": 2.47, "asymmetry": 0.16, "isotope": "2H", "quadrupole_coupling_size_MHz": 0.171, "highest_NQR_line_MHz": 0.135}, "H3": {"Vzz_1e21_V_per_m2": 2.79, "asymmetry": 0.17, "isotope": "2H", "quadrupole_coupling_size_MHz": 0.193, "highest_NQR_line_MHz": 0.153}, "H4": {"Vzz_1e21_V_per_m2": 3.04, "asymmetry": 0.16, "isotope": "2H", "quadrupole_coupling_size_MHz": 0.21, "highest_NQR_line_MHz": 0.166}, "H5": {"Vzz_1e21_V_per_m2": 2.81, "asymmetry": 0.15, "isotope": "2H", "quadrupole_coupling_size_MHz": 0.194, "highest_NQR_line_MHz": 0.153}, "H6": {"Vzz_1e21_V_per_m2": 2.52, "asymmetry": 0.16, "isotope": "2H", "quadrupole_coupling_size_MHz": 0.174, "highest_NQR_line_MHz": 0.138}, "H7": {"Vzz_1e21_V_per_m2": 1.13, "asymmetry": 0.37, "isotope": "2H", "quadrupole_coupling_size_MHz": 0.078, "highest_NQR_line_MHz": 0.065}, "S1": {"Vzz_1e21_V_per_m2": 4.04, "asymmetry": 0.28, "isotope": "33S", "quadrupole_coupling_size_MHz": 6.78, "highest_NQR_line_MHz": 3.43}, "S2": {"Vzz_1e21_V_per_m2": -5.19, "asymmetry": 0.91, "isotope": "33S", "quadrupole_coupling_size_MHz": 8.7, "highest_NQR_line_MHz": 4.91}, "S3": {"Vzz_1e21_V_per_m2": -5.0, "asymmetry": 0.94, "isotope": "33S", "quadrupole_coupling_size_MHz": 8.38, "highest_NQR_line_MHz": 4.77}, "S4": {"Vzz_1e21_V_per_m2": -3.52, "asymmetry": 0.9, "isotope": "33S", "quadrupole_coupling_size_MHz": 5.91, "highest_NQR_line_MHz": 3.33}, "O1": {"Vzz_1e21_V_per_m2": 12.6, "asymmetry": 0.14, "isotope": "17O", "quadrupole_coupling_size_MHz": 7.83, "highest_NQR_line_MHz": 2.34}, "O2": {"Vzz_1e21_V_per_m2": 13.5, "asymmetry": 0.23, "isotope": "17O", "quadrupole_coupling_size_MHz": 8.35, "highest_NQR_line_MHz": 2.48}, "O3": {"Vzz_1e21_V_per_m2": 13.6, "asymmetry": 0.38, "isotope": "17O", "quadrupole_coupling_size_MHz": 8.4, "highest_NQR_line_MHz": 2.45}, "O4": {"Vzz_1e21_V_per_m2": 15.1, "asymmetry": 0.81, "isotope": "17O", "quadrupole_coupling_size_MHz": 9.34, "highest_NQR_line_MHz": 2.55}, "O5": {"Vzz_1e21_V_per_m2": 13.1, "asymmetry": 0.13, "isotope": "17O", "quadrupole_coupling_size_MHz": 8.09, "highest_NQR_line_MHz": 2.42}, "O6": {"Vzz_1e21_V_per_m2": 12.4, "asymmetry": 0.07, "isotope": "17O", "quadrupole_coupling_size_MHz": 7.67, "highest_NQR_line_MHz": 2.3}, "O7": {"Vzz_1e21_V_per_m2": 14.7, "asymmetry": 0.79, "isotope": "17O", "quadrupole_coupling_size_MHz": 9.12, "highest_NQR_line_MHz": 2.5}, "O8": {"Vzz_1e21_V_per_m2": 15.2, "asymmetry": 0.91, "isotope": "17O", "quadrupole_coupling_size_MHz": 9.39, "highest_NQR_line_MHz": 2.52}, "O9": {"Vzz_1e21_V_per_m2": 15.2, "asymmetry": 0.84, "isotope": "17O", "quadrupole_coupling_size_MHz": 9.4, "highest_NQR_line_MHz": 2.55}, "O10": {"Vzz_1e21_V_per_m2": 14.8, "asymmetry": 0.81, "isotope": "17O", "quadrupole_coupling_size_MHz": 9.19, "highest_NQR_line_MHz": 2.51}, "O11": {"Vzz_1e21_V_per_m2": 12.3, "asymmetry": 0.07, "isotope": "17O", "quadrupole_coupling_size_MHz": 7.64, "highest_NQR_line_MHz": 2.29}, "O12": {"Vzz_1e21_V_per_m2": 13.1, "asymmetry": 0.1, "isotope": "17O", "quadrupole_coupling_size_MHz": 8.09, "highest_NQR_line_MHz": 2.42}, "O13": {"Vzz_1e21_V_per_m2": 14.9, "asymmetry": 0.79, "isotope": "17O", "quadrupole_coupling_size_MHz": 9.25, "highest_NQR_line_MHz": 2.53}, "O14": {"Vzz_1e21_V_per_m2": 13.4, "asymmetry": 0.32, "isotope": "17O", "quadrupole_coupling_size_MHz": 8.27, "highest_NQR_line_MHz": 2.43}, "O15": {"Vzz_1e21_V_per_m2": 14.6, "asymmetry": 0.55, "isotope": "17O", "quadrupole_coupling_size_MHz": 9.07, "highest_NQR_line_MHz": 2.58}, "O16": {"Vzz_1e21_V_per_m2": 12.4, "asymmetry": 0.1, "isotope": "17O", "quadrupole_coupling_size_MHz": 7.69, "highest_NQR_line_MHz": 2.3}}}, "ground_state": {"method": "r²SCAN+rVV10", "program": "dft", "energy_above_hull_meV_per_atom": 0, "magnetic_order": "none"}, "notes_on_the_results": {"notes": ["Where the asymmetry is near 1, Vzz's sign and axis say little."]}, "run_times": {"this_property": ["r²SCAN+rVV10 single point with electric field gradients (28 atoms, 144 k-points): 43 s on 16 vCPUs (Intel Xeon)."]}}